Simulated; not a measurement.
{"series": "on β-Si₃N₄(0001) with 6.0 NH₂ and 6.0 NH per nm²: first a precursor of Si binds at N–H and loses Cl as HCl; and in this step NH₃ replaces the grafted group's Cl with NH₂, releasing HCl", "what_changes": "the rest of the precursor", "about": "These values are gathered from the members' own records, and the series may have further members that aren't given here. A pair of members is compared in the methods that have both. The methods disagree on it if two put it in opposite orders, each by more than any stated margin, and it's otherwise too close to tell if one is within that margin. Signs are counted likewise. A percentage is null where the mean size is within the margin. Agreement between methods doesn't show that they're right.", "quantities": [{"quantity": "the barrier from the lowest earlier minimum on the surface to the saddle, in eV", "methods_and_checks": [{"for": ["SiMeCl₃"], "about": "Plane-wave PAW DFT on slabs in VASP 6.6.1, with no zero-point terms. A learned potential proposed the structures, r²SCAN+rVV10 converged them, and any other method is a single point on those. This sort of step missed our check against measurements. Against 4 measured apparent activation energies, of silanes with silica's OH and of water with Al–CH₃, with zero-point terms added, r²SCAN+rVV10 was off by 0.27 eV on average (31% of their mean size), and too low in 2. On the same structures the error was 0.26 eV (30%) in HSE06-D3(BJ), 0.28 eV (33%) in rev-vdW-DF2, 0.48 eV (56%) in RPBE. Of 5 differences over 0.3 eV between those cases, r²SCAN+rVV10 had the right sign in 3, and was off by 0.45 eV (55%) on average. One reference was measured in supercritical CO₂, and one is our slope through two measured rates. No barrier of a metal precursor, or on a nitride, was checked. As a rough test of energies, one molecule's ligand exchanges in r²SCAN+rVV10 released this share of a whole cycle's measured heat, which includes the film's condensation: 72% for Al₂O₃. These checks, and any counts of repeated searches, are from calculations in our DFT code, another code. On our DFT code's structures for 81 cases, VASP's barriers and energies differed from that code's by a mean 0.016 eV in r²SCAN+rVV10 (1.4% of their mean size), by 0.009 eV or less in HSE06-D3(BJ) and RPBE (under 1%), and by 0.031 eV in rev-vdW-DF2 (3%). In the 38 quickest of 64 cases that were repeated whole, r²SCAN+rVV10's values differed by a median 0.013 eV (1%). But three of those searches ended with another path or site, and had values up to fourfold, or 1.5 eV, apart. RPBE has no dispersion term, so can put a state that dispersion binds, as it does a large adsorbed molecule, far too high. The methods' agreement is therefore also counted without it. A value “on a cluster” is a hybrid's on the slab, corrected to the named method on a cluster that is cut from it, and so isn't independent of that hybrid's."}, {"for": ["SiMe₂Cl₂"], "about": "Plane-wave PAW DFT on slabs in VASP 6.6.1, with no zero-point terms. A learned potential proposed the structures, r²SCAN+rVV10 converged them, and any other method is a single point on those. This sort of step missed our check against measurements. Against 4 measured apparent activation energies, of silanes with silica's OH and of water with Al–CH₃, with zero-point terms added, r²SCAN+rVV10 was off by 0.27 eV on average (31% of their mean size), and too low in 2. On the same structures the error was 0.26 eV (30%) in HSE06-D3(BJ), 0.28 eV (33%) in rev-vdW-DF2, 0.48 eV (56%) in RPBE. Of 5 differences over 0.3 eV between those cases, r²SCAN+rVV10 had the right sign in 3, and was off by 0.45 eV (55%) on average. One reference was measured in supercritical CO₂, and one is our slope through two measured rates. No barrier of a metal precursor, or on a nitride, was checked. As a rough test of energies, one molecule's ligand exchanges in r²SCAN+rVV10 released this share of a whole cycle's measured heat, which includes the film's condensation: 72% for Al₂O₃. These checks, and any counts of repeated searches, are from calculations in our DFT code, another code. On our DFT code's structures for 81 cases, VASP's barriers and energies differed from that code's by a mean 0.016 eV in r²SCAN+rVV10 (1.4% of their mean size), by 0.009 eV or less in HSE06-D3(BJ) and RPBE (under 1%), and by 0.031 eV in rev-vdW-DF2 (3%). In the 38 quickest of 64 cases that were repeated whole, r²SCAN+rVV10's values differed by a median 0.013 eV (1%). But three of those searches ended with another path or site, and had values up to fourfold, or 1.5 eV, apart. RPBE has no dispersion term, so can put a state that dispersion binds, as it does a large adsorbed molecule, far too high. The methods' agreement is therefore also counted without it."}], "members": [{"member": "SiMeCl₃", "r²SCAN+rVV10": 0.58, "CCSD(T) on a cluster": 0.79, "HSE06-D3(BJ)": 0.62, "rev-vdW-DF2": 0.51, "RPBE": 0.76, "ωB97M-V on a cluster": 0.73}, {"member": "SiMe₂Cl₂", "note": "Its own record lists a doubt.", "r²SCAN+rVV10": 0.63, "HSE06-D3(BJ)": 0.66, "rev-vdW-DF2": 0.64, "RPBE": 0.89}], "agreement": {"margin": 0.03, "all methods but CCSD(T) on a cluster and RPBE and ωB97M-V on a cluster": {"on_each_member's_sign": {"agree": 2, "disagree": 0}, "on_each_pair's_order": {"agree": 1, "disagree": 0}}, "all methods": {"on_each_member's_sign": {"agree": 2, "disagree": 0}, "on_each_pair's_order": {"agree": 1, "disagree": 0}}, "HSE06-D3(BJ) against r²SCAN+rVV10": {"on_each_member's_sign": {"agree": 2, "disagree": 0}, "on_each_pair's_order": {"agree": 1, "disagree": 0}, "mean_difference": 0.035, "mean_absolute_difference_as_percent_of_the_mean_size": 5.8, "mean_absolute_difference_in_changes_between_members_as_percent_of_their_mean_size": 20.0}, "rev-vdW-DF2 against r²SCAN+rVV10": {"on_each_member's_sign": {"agree": 2, "disagree": 0}, "on_each_pair's_order": {"agree": 1, "disagree": 0}, "mean_difference": -0.03, "mean_absolute_difference_as_percent_of_the_mean_size": 6.6, "mean_absolute_difference_in_changes_between_members_as_percent_of_their_mean_size": 160.0}, "RPBE against r²SCAN+rVV10": {"on_each_member's_sign": {"agree": 2, "disagree": 0}, "on_each_pair's_order": {"agree": 1, "disagree": 0}, "mean_difference": 0.22, "mean_absolute_difference_as_percent_of_the_mean_size": 36.4, "mean_absolute_difference_in_changes_between_members_as_percent_of_their_mean_size": 160.0}}}, {"quantity": "the largest rise on the whole way from the reactants to the products, any desorption included, in eV", "methods_and_checks": [{"for": ["SiMeCl₃"], "about": "Plane-wave PAW DFT on slabs in VASP 6.6.1, with no zero-point terms. A learned potential proposed the structures, r²SCAN+rVV10 converged them, and any other method is a single point on those. This sort of step missed our check against measurements. Against 4 measured apparent activation energies, of silanes with silica's OH and of water with Al–CH₃, with zero-point terms added, r²SCAN+rVV10 was off by 0.27 eV on average (31% of their mean size), and too low in 2. On the same structures the error was 0.26 eV (30%) in HSE06-D3(BJ), 0.28 eV (33%) in rev-vdW-DF2, 0.48 eV (56%) in RPBE. Of 5 differences over 0.3 eV between those cases, r²SCAN+rVV10 had the right sign in 3, and was off by 0.45 eV (55%) on average. One reference was measured in supercritical CO₂, and one is our slope through two measured rates. No barrier of a metal precursor, or on a nitride, was checked. As a rough test of energies, one molecule's ligand exchanges in r²SCAN+rVV10 released this share of a whole cycle's measured heat, which includes the film's condensation: 72% for Al₂O₃. These checks, and any counts of repeated searches, are from calculations in our DFT code, another code. On our DFT code's structures for 81 cases, VASP's barriers and energies differed from that code's by a mean 0.016 eV in r²SCAN+rVV10 (1.4% of their mean size), by 0.009 eV or less in HSE06-D3(BJ) and RPBE (under 1%), and by 0.031 eV in rev-vdW-DF2 (3%). In the 38 quickest of 64 cases that were repeated whole, r²SCAN+rVV10's values differed by a median 0.013 eV (1%). But three of those searches ended with another path or site, and had values up to fourfold, or 1.5 eV, apart. RPBE has no dispersion term, so can put a state that dispersion binds, as it does a large adsorbed molecule, far too high. The methods' agreement is therefore also counted without it. A value “on a cluster” is a hybrid's on the slab, corrected to the named method on a cluster that is cut from it, and so isn't independent of that hybrid's."}, {"for": ["SiMe₂Cl₂"], "about": "Plane-wave PAW DFT on slabs in VASP 6.6.1, with no zero-point terms. A learned potential proposed the structures, r²SCAN+rVV10 converged them, and any other method is a single point on those. This sort of step missed our check against measurements. Against 4 measured apparent activation energies, of silanes with silica's OH and of water with Al–CH₃, with zero-point terms added, r²SCAN+rVV10 was off by 0.27 eV on average (31% of their mean size), and too low in 2. On the same structures the error was 0.26 eV (30%) in HSE06-D3(BJ), 0.28 eV (33%) in rev-vdW-DF2, 0.48 eV (56%) in RPBE. Of 5 differences over 0.3 eV between those cases, r²SCAN+rVV10 had the right sign in 3, and was off by 0.45 eV (55%) on average. One reference was measured in supercritical CO₂, and one is our slope through two measured rates. No barrier of a metal precursor, or on a nitride, was checked. As a rough test of energies, one molecule's ligand exchanges in r²SCAN+rVV10 released this share of a whole cycle's measured heat, which includes the film's condensation: 72% for Al₂O₃. These checks, and any counts of repeated searches, are from calculations in our DFT code, another code. On our DFT code's structures for 81 cases, VASP's barriers and energies differed from that code's by a mean 0.016 eV in r²SCAN+rVV10 (1.4% of their mean size), by 0.009 eV or less in HSE06-D3(BJ) and RPBE (under 1%), and by 0.031 eV in rev-vdW-DF2 (3%). In the 38 quickest of 64 cases that were repeated whole, r²SCAN+rVV10's values differed by a median 0.013 eV (1%). But three of those searches ended with another path or site, and had values up to fourfold, or 1.5 eV, apart. RPBE has no dispersion term, so can put a state that dispersion binds, as it does a large adsorbed molecule, far too high. The methods' agreement is therefore also counted without it."}], "members": [{"member": "SiMeCl₃", "r²SCAN+rVV10": 1.24, "CCSD(T) on a cluster": 1.07, "HSE06-D3(BJ)": 1.26, "rev-vdW-DF2": 1.16, "RPBE": 0.92, "ωB97M-V on a cluster": 1.14}, {"member": "SiMe₂Cl₂", "note": "Its own record lists a doubt.", "r²SCAN+rVV10": 1.13, "HSE06-D3(BJ)": 1.15, "rev-vdW-DF2": 1.1, "RPBE": 0.89}], "agreement": {"margin": 0.03, "all methods but CCSD(T) on a cluster and RPBE and ωB97M-V on a cluster": {"on_each_member's_sign": {"agree": 2, "disagree": 0}, "on_each_pair's_order": {"agree": 1, "disagree": 0}}, "all methods": {"on_each_member's_sign": {"agree": 2, "disagree": 0}, "on_each_pair's_order": {"agree": 0, "disagree": 0, "too_close_to_tell": 1}}, "HSE06-D3(BJ) against r²SCAN+rVV10": {"on_each_member's_sign": {"agree": 2, "disagree": 0}, "on_each_pair's_order": {"agree": 1, "disagree": 0}, "mean_difference": 0.02, "mean_absolute_difference_as_percent_of_the_mean_size": 1.7, "mean_absolute_difference_in_changes_between_members_as_percent_of_their_mean_size": 0.0}, "rev-vdW-DF2 against r²SCAN+rVV10": {"on_each_member's_sign": {"agree": 2, "disagree": 0}, "on_each_pair's_order": {"agree": 1, "disagree": 0}, "mean_difference": -0.055, "mean_absolute_difference_as_percent_of_the_mean_size": 4.6, "mean_absolute_difference_in_changes_between_members_as_percent_of_their_mean_size": 45.5}, "RPBE against r²SCAN+rVV10": {"on_each_member's_sign": {"agree": 2, "disagree": 0}, "on_each_pair's_order": {"agree": 0, "disagree": 0, "too_close_to_tell": 1}, "mean_difference": -0.28, "mean_absolute_difference_as_percent_of_the_mean_size": 23.6, "mean_absolute_difference_in_changes_between_members_as_percent_of_their_mean_size": 72.7}}}, {"quantity": "the saddle's energy from the gas, in eV", "methods_and_checks": [{"for": ["SiMeCl₃"], "about": "Plane-wave PAW DFT on slabs in VASP 6.6.1, with no zero-point terms. A learned potential proposed the structures, r²SCAN+rVV10 converged them, and any other method is a single point on those. This sort of step missed our check against measurements. Against 4 measured apparent activation energies, of silanes with silica's OH and of water with Al–CH₃, with zero-point terms added, r²SCAN+rVV10 was off by 0.27 eV on average (31% of their mean size), and too low in 2. On the same structures the error was 0.26 eV (30%) in HSE06-D3(BJ), 0.28 eV (33%) in rev-vdW-DF2, 0.48 eV (56%) in RPBE. Of 5 differences over 0.3 eV between those cases, r²SCAN+rVV10 had the right sign in 3, and was off by 0.45 eV (55%) on average. One reference was measured in supercritical CO₂, and one is our slope through two measured rates. No barrier of a metal precursor, or on a nitride, was checked. As a rough test of energies, one molecule's ligand exchanges in r²SCAN+rVV10 released this share of a whole cycle's measured heat, which includes the film's condensation: 72% for Al₂O₃. These checks, and any counts of repeated searches, are from calculations in our DFT code, another code. On our DFT code's structures for 81 cases, VASP's barriers and energies differed from that code's by a mean 0.016 eV in r²SCAN+rVV10 (1.4% of their mean size), by 0.009 eV or less in HSE06-D3(BJ) and RPBE (under 1%), and by 0.031 eV in rev-vdW-DF2 (3%). In the 38 quickest of 64 cases that were repeated whole, r²SCAN+rVV10's values differed by a median 0.013 eV (1%). But three of those searches ended with another path or site, and had values up to fourfold, or 1.5 eV, apart. RPBE has no dispersion term, so can put a state that dispersion binds, as it does a large adsorbed molecule, far too high. The methods' agreement is therefore also counted without it. A value “on a cluster” is a hybrid's on the slab, corrected to the named method on a cluster that is cut from it, and so isn't independent of that hybrid's."}, {"for": ["SiMe₂Cl₂"], "about": "Plane-wave PAW DFT on slabs in VASP 6.6.1, with no zero-point terms. A learned potential proposed the structures, r²SCAN+rVV10 converged them, and any other method is a single point on those. This sort of step missed our check against measurements. Against 4 measured apparent activation energies, of silanes with silica's OH and of water with Al–CH₃, with zero-point terms added, r²SCAN+rVV10 was off by 0.27 eV on average (31% of their mean size), and too low in 2. On the same structures the error was 0.26 eV (30%) in HSE06-D3(BJ), 0.28 eV (33%) in rev-vdW-DF2, 0.48 eV (56%) in RPBE. Of 5 differences over 0.3 eV between those cases, r²SCAN+rVV10 had the right sign in 3, and was off by 0.45 eV (55%) on average. One reference was measured in supercritical CO₂, and one is our slope through two measured rates. No barrier of a metal precursor, or on a nitride, was checked. As a rough test of energies, one molecule's ligand exchanges in r²SCAN+rVV10 released this share of a whole cycle's measured heat, which includes the film's condensation: 72% for Al₂O₃. These checks, and any counts of repeated searches, are from calculations in our DFT code, another code. On our DFT code's structures for 81 cases, VASP's barriers and energies differed from that code's by a mean 0.016 eV in r²SCAN+rVV10 (1.4% of their mean size), by 0.009 eV or less in HSE06-D3(BJ) and RPBE (under 1%), and by 0.031 eV in rev-vdW-DF2 (3%). In the 38 quickest of 64 cases that were repeated whole, r²SCAN+rVV10's values differed by a median 0.013 eV (1%). But three of those searches ended with another path or site, and had values up to fourfold, or 1.5 eV, apart. RPBE has no dispersion term, so can put a state that dispersion binds, as it does a large adsorbed molecule, far too high. The methods' agreement is therefore also counted without it."}], "members": [{"member": "SiMeCl₃", "r²SCAN+rVV10": 0.26, "CCSD(T) on a cluster": 0.52, "HSE06-D3(BJ)": 0.33, "rev-vdW-DF2": 0.26, "RPBE": 0.92, "ωB97M-V on a cluster": 0.45}, {"member": "SiMe₂Cl₂", "note": "Its own record lists a doubt.", "r²SCAN+rVV10": 0.28, "HSE06-D3(BJ)": 0.3, "rev-vdW-DF2": 0.3, "RPBE": 0.84}], "agreement": {"margin": 0.03, "all methods but CCSD(T) on a cluster and RPBE and ωB97M-V on a cluster": {"on_each_member's_sign": {"agree": 2, "disagree": 0}, "on_each_pair's_order": {"agree": 0, "disagree": 0, "too_close_to_tell": 1}}, "all methods": {"on_each_member's_sign": {"agree": 2, "disagree": 0}, "on_each_pair's_order": {"agree": 0, "disagree": 1}}, "HSE06-D3(BJ) against r²SCAN+rVV10": {"on_each_member's_sign": {"agree": 2, "disagree": 0}, "on_each_pair's_order": {"agree": 0, "disagree": 0, "too_close_to_tell": 1}, "mean_difference": 0.045, "mean_absolute_difference_as_percent_of_the_mean_size": 16.7, "mean_absolute_difference_in_changes_between_members_as_percent_of_their_mean_size": null}, "rev-vdW-DF2 against r²SCAN+rVV10": {"on_each_member's_sign": {"agree": 2, "disagree": 0}, "on_each_pair's_order": {"agree": 0, "disagree": 0, "too_close_to_tell": 1}, "mean_difference": 0.01, "mean_absolute_difference_as_percent_of_the_mean_size": 3.7, "mean_absolute_difference_in_changes_between_members_as_percent_of_their_mean_size": null}, "RPBE against r²SCAN+rVV10": {"on_each_member's_sign": {"agree": 2, "disagree": 0}, "on_each_pair's_order": {"agree": 0, "disagree": 0, "too_close_to_tell": 1}, "mean_difference": 0.61, "mean_absolute_difference_as_percent_of_the_mean_size": 225.9, "mean_absolute_difference_in_changes_between_members_as_percent_of_their_mean_size": null}}}, {"quantity": "the adsorption energy, in eV", "methods_and_checks": [{"for": ["SiMeCl₃"], "about": "Plane-wave PAW DFT on slabs in VASP 6.6.1, with no zero-point terms. A learned potential proposed the structures, r²SCAN+rVV10 converged them, and any other method is a single point on those. This sort of step missed our check against measurements. Against 4 measured apparent activation energies, of silanes with silica's OH and of water with Al–CH₃, with zero-point terms added, r²SCAN+rVV10 was off by 0.27 eV on average (31% of their mean size), and too low in 2. On the same structures the error was 0.26 eV (30%) in HSE06-D3(BJ), 0.28 eV (33%) in rev-vdW-DF2, 0.48 eV (56%) in RPBE. Of 5 differences over 0.3 eV between those cases, r²SCAN+rVV10 had the right sign in 3, and was off by 0.45 eV (55%) on average. One reference was measured in supercritical CO₂, and one is our slope through two measured rates. No barrier of a metal precursor, or on a nitride, was checked. As a rough test of energies, one molecule's ligand exchanges in r²SCAN+rVV10 released this share of a whole cycle's measured heat, which includes the film's condensation: 72% for Al₂O₃. These checks, and any counts of repeated searches, are from calculations in our DFT code, another code. On our DFT code's structures for 81 cases, VASP's barriers and energies differed from that code's by a mean 0.016 eV in r²SCAN+rVV10 (1.4% of their mean size), by 0.009 eV or less in HSE06-D3(BJ) and RPBE (under 1%), and by 0.031 eV in rev-vdW-DF2 (3%). In the 38 quickest of 64 cases that were repeated whole, r²SCAN+rVV10's values differed by a median 0.013 eV (1%). But three of those searches ended with another path or site, and had values up to fourfold, or 1.5 eV, apart. RPBE has no dispersion term, so can put a state that dispersion binds, as it does a large adsorbed molecule, far too high. The methods' agreement is therefore also counted without it. A value “on a cluster” is a hybrid's on the slab, corrected to the named method on a cluster that is cut from it, and so isn't independent of that hybrid's."}, {"for": ["SiMe₂Cl₂"], "about": "Plane-wave PAW DFT on slabs in VASP 6.6.1, with no zero-point terms. A learned potential proposed the structures, r²SCAN+rVV10 converged them, and any other method is a single point on those. This sort of step missed our check against measurements. Against 4 measured apparent activation energies, of silanes with silica's OH and of water with Al–CH₃, with zero-point terms added, r²SCAN+rVV10 was off by 0.27 eV on average (31% of their mean size), and too low in 2. On the same structures the error was 0.26 eV (30%) in HSE06-D3(BJ), 0.28 eV (33%) in rev-vdW-DF2, 0.48 eV (56%) in RPBE. Of 5 differences over 0.3 eV between those cases, r²SCAN+rVV10 had the right sign in 3, and was off by 0.45 eV (55%) on average. One reference was measured in supercritical CO₂, and one is our slope through two measured rates. No barrier of a metal precursor, or on a nitride, was checked. As a rough test of energies, one molecule's ligand exchanges in r²SCAN+rVV10 released this share of a whole cycle's measured heat, which includes the film's condensation: 72% for Al₂O₃. These checks, and any counts of repeated searches, are from calculations in our DFT code, another code. On our DFT code's structures for 81 cases, VASP's barriers and energies differed from that code's by a mean 0.016 eV in r²SCAN+rVV10 (1.4% of their mean size), by 0.009 eV or less in HSE06-D3(BJ) and RPBE (under 1%), and by 0.031 eV in rev-vdW-DF2 (3%). In the 38 quickest of 64 cases that were repeated whole, r²SCAN+rVV10's values differed by a median 0.013 eV (1%). But three of those searches ended with another path or site, and had values up to fourfold, or 1.5 eV, apart. RPBE has no dispersion term, so can put a state that dispersion binds, as it does a large adsorbed molecule, far too high. The methods' agreement is therefore also counted without it."}], "members": [{"member": "SiMeCl₃", "r²SCAN+rVV10": -0.32, "CCSD(T) on a cluster": -0.27, "HSE06-D3(BJ)": -0.29, "rev-vdW-DF2": -0.24, "RPBE": 0.16, "ωB97M-V on a cluster": -0.27}, {"member": "SiMe₂Cl₂", "note": "Its own record lists a doubt.", "r²SCAN+rVV10": -0.35, "HSE06-D3(BJ)": -0.35, "rev-vdW-DF2": -0.34, "RPBE": -0.04}], "agreement": {"margin": 0.03, "all methods but CCSD(T) on a cluster and RPBE and ωB97M-V on a cluster": {"on_each_member's_sign": {"agree": 2, "disagree": 0}, "on_each_pair's_order": {"agree": 0, "disagree": 0, "too_close_to_tell": 1}}, "all methods": {"on_each_member's_sign": {"agree": 1, "disagree": 1}, "on_each_pair's_order": {"agree": 0, "disagree": 0, "too_close_to_tell": 1}}, "HSE06-D3(BJ) against r²SCAN+rVV10": {"on_each_member's_sign": {"agree": 2, "disagree": 0}, "on_each_pair's_order": {"agree": 0, "disagree": 0, "too_close_to_tell": 1}, "mean_difference": 0.015, "mean_absolute_difference_as_percent_of_the_mean_size": 4.5, "mean_absolute_difference_in_changes_between_members_as_percent_of_their_mean_size": null}, "rev-vdW-DF2 against r²SCAN+rVV10": {"on_each_member's_sign": {"agree": 2, "disagree": 0}, "on_each_pair's_order": {"agree": 0, "disagree": 0, "too_close_to_tell": 1}, "mean_difference": 0.045, "mean_absolute_difference_as_percent_of_the_mean_size": 13.4, "mean_absolute_difference_in_changes_between_members_as_percent_of_their_mean_size": null}, "RPBE against r²SCAN+rVV10": {"on_each_member's_sign": {"agree": 1, "disagree": 1}, "on_each_pair's_order": {"agree": 0, "disagree": 0, "too_close_to_tell": 1}, "mean_difference": 0.395, "mean_absolute_difference_as_percent_of_the_mean_size": 117.9, "mean_absolute_difference_in_changes_between_members_as_percent_of_their_mean_size": null}}}, {"quantity": "the reaction energy, in eV", "methods_and_checks": [{"for": ["SiMeCl₃"], "about": "Plane-wave PAW DFT on slabs in VASP 6.6.1, with no zero-point terms. A learned potential proposed the structures, r²SCAN+rVV10 converged them, and any other method is a single point on those. This sort of step missed our check against measurements. Against 4 measured apparent activation energies, of silanes with silica's OH and of water with Al–CH₃, with zero-point terms added, r²SCAN+rVV10 was off by 0.27 eV on average (31% of their mean size), and too low in 2. On the same structures the error was 0.26 eV (30%) in HSE06-D3(BJ), 0.28 eV (33%) in rev-vdW-DF2, 0.48 eV (56%) in RPBE. Of 5 differences over 0.3 eV between those cases, r²SCAN+rVV10 had the right sign in 3, and was off by 0.45 eV (55%) on average. One reference was measured in supercritical CO₂, and one is our slope through two measured rates. No barrier of a metal precursor, or on a nitride, was checked. As a rough test of energies, one molecule's ligand exchanges in r²SCAN+rVV10 released this share of a whole cycle's measured heat, which includes the film's condensation: 72% for Al₂O₃. These checks, and any counts of repeated searches, are from calculations in our DFT code, another code. On our DFT code's structures for 81 cases, VASP's barriers and energies differed from that code's by a mean 0.016 eV in r²SCAN+rVV10 (1.4% of their mean size), by 0.009 eV or less in HSE06-D3(BJ) and RPBE (under 1%), and by 0.031 eV in rev-vdW-DF2 (3%). In the 38 quickest of 64 cases that were repeated whole, r²SCAN+rVV10's values differed by a median 0.013 eV (1%). But three of those searches ended with another path or site, and had values up to fourfold, or 1.5 eV, apart. RPBE has no dispersion term, so can put a state that dispersion binds, as it does a large adsorbed molecule, far too high. The methods' agreement is therefore also counted without it. A value “on a cluster” is a hybrid's on the slab, corrected to the named method on a cluster that is cut from it, and so isn't independent of that hybrid's."}, {"for": ["SiMe₂Cl₂"], "about": "Plane-wave PAW DFT on slabs in VASP 6.6.1, with no zero-point terms. A learned potential proposed the structures, r²SCAN+rVV10 converged them, and any other method is a single point on those. This sort of step missed our check against measurements. Against 4 measured apparent activation energies, of silanes with silica's OH and of water with Al–CH₃, with zero-point terms added, r²SCAN+rVV10 was off by 0.27 eV on average (31% of their mean size), and too low in 2. On the same structures the error was 0.26 eV (30%) in HSE06-D3(BJ), 0.28 eV (33%) in rev-vdW-DF2, 0.48 eV (56%) in RPBE. Of 5 differences over 0.3 eV between those cases, r²SCAN+rVV10 had the right sign in 3, and was off by 0.45 eV (55%) on average. One reference was measured in supercritical CO₂, and one is our slope through two measured rates. No barrier of a metal precursor, or on a nitride, was checked. As a rough test of energies, one molecule's ligand exchanges in r²SCAN+rVV10 released this share of a whole cycle's measured heat, which includes the film's condensation: 72% for Al₂O₃. These checks, and any counts of repeated searches, are from calculations in our DFT code, another code. On our DFT code's structures for 81 cases, VASP's barriers and energies differed from that code's by a mean 0.016 eV in r²SCAN+rVV10 (1.4% of their mean size), by 0.009 eV or less in HSE06-D3(BJ) and RPBE (under 1%), and by 0.031 eV in rev-vdW-DF2 (3%). In the 38 quickest of 64 cases that were repeated whole, r²SCAN+rVV10's values differed by a median 0.013 eV (1%). But three of those searches ended with another path or site, and had values up to fourfold, or 1.5 eV, apart. RPBE has no dispersion term, so can put a state that dispersion binds, as it does a large adsorbed molecule, far too high. The methods' agreement is therefore also counted without it."}], "members": [{"member": "SiMeCl₃", "r²SCAN+rVV10": 0.47, "CCSD(T) on a cluster": 0.44, "HSE06-D3(BJ)": 0.5, "rev-vdW-DF2": 0.47, "RPBE": 0.48, "ωB97M-V on a cluster": 0.46}, {"member": "SiMe₂Cl₂", "note": "Its own record lists a doubt.", "r²SCAN+rVV10": 0.64, "HSE06-D3(BJ)": 0.68, "rev-vdW-DF2": 0.64, "RPBE": 0.66}], "agreement": {"margin": 0.03, "all methods but CCSD(T) on a cluster and RPBE and ωB97M-V on a cluster": {"on_each_member's_sign": {"agree": 2, "disagree": 0}, "on_each_pair's_order": {"agree": 1, "disagree": 0}}, "all methods": {"on_each_member's_sign": {"agree": 2, "disagree": 0}, "on_each_pair's_order": {"agree": 1, "disagree": 0}}, "HSE06-D3(BJ) against r²SCAN+rVV10": {"on_each_member's_sign": {"agree": 2, "disagree": 0}, "on_each_pair's_order": {"agree": 1, "disagree": 0}, "mean_difference": 0.035, "mean_absolute_difference_as_percent_of_the_mean_size": 6.3, "mean_absolute_difference_in_changes_between_members_as_percent_of_their_mean_size": 5.9}, "rev-vdW-DF2 against r²SCAN+rVV10": {"on_each_member's_sign": {"agree": 2, "disagree": 0}, "on_each_pair's_order": {"agree": 1, "disagree": 0}, "mean_difference": 0.0, "mean_absolute_difference_as_percent_of_the_mean_size": 0.0, "mean_absolute_difference_in_changes_between_members_as_percent_of_their_mean_size": 0.0}, "RPBE against r²SCAN+rVV10": {"on_each_member's_sign": {"agree": 2, "disagree": 0}, "on_each_pair's_order": {"agree": 1, "disagree": 0}, "mean_difference": 0.015, "mean_absolute_difference_as_percent_of_the_mean_size": 2.7, "mean_absolute_difference_in_changes_between_members_as_percent_of_their_mean_size": 5.9}}}]}